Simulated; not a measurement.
{"formula": "CaPdAuSi2", "space_group": "I-4m2", "property": "plasma frequency and Fermi velocity", "method": {"name": "r²SCAN", "program": "The DFT code and BoltzTraP2 26.3.1", "known_error": "In our tests on 28 metals, its plasma frequencies missed the measured ones by 13% in the median and were mostly too high, most of all in the magnets Fe and FeSn, at 1.7 and 2.6 times the measured."}, "notes": ["BoltzTraP2 interpolated the bands from 210 irreducible k-points. The sums over the Fermi surface are at 300 K, without spin–orbit coupling. The plasma frequency is Drude's, unscreened. All electrons are taken to have one mean free path λ, which isn't calculated. Correlations that make electrons heavier are left out."], "structure": {"cell": {"a": 4.269, "c": 9.912}, "sites": [["Ca", "2a", 0, 0, 0], ["Pd", "2c", 0, 0.5, 0.25], ["Au", "2d", 0, 0.5, 0.75], ["Si", "4e", 0, 0, 0.3819]], "relaxed_in": "r²SCAN", "starting_structure": "a calculated one from the Open Quantum Materials Database"}, "values": {"plasma_frequency_eV": 5.36, "rms_fermi_velocity_1e5_m_per_s": 7.05, "resistivity_times_mean_free_path_1e-16_ohm_m2": 12.8, "lowest_plasma_frequency_eV": 5.19, "highest_plasma_frequency_eV": 5.67, "resistivity_times_mean_free_path_along_best_axis_1e-16_ohm_m2": 11.4, "resistivity_times_mean_free_path_along_worst_axis_1e-16_ohm_m2": 13.7}, "ground_state": {"method": "r²SCAN", "program": "dft", "energy_above_hull_meV_per_atom": 0, "magnetic_order": "none"}, "notes_on_the_results": {"notes": ["The plasma frequency is 5.19 eV in the ab plane and 5.67 along c, with a root mean square of 5.36. On their own k-mesh, these sums have 0.40 states per eV and atom at the Fermi level.", "The resistivity times λ is 13.7 × 10⁻¹⁶ Ω m² in the ab plane and 11.4 along c, with a harmonic mean of 12.8."]}, "run_times": {"this_property": ["r²SCAN single point with band energies, 3 runs (5 atoms, 512 k-points): from 14 s (bands at 89 k-points) to 18 s (bands at 210 k-points) on 4 vCPUs (AMD EPYC), summing to 49 s.", "BoltzTraP2, band interpolation and Boltzmann transport, 2 runs (5 atoms, 4 bands): 10 s (89 irreducible k-points) and 10 s (210 irreducible k-points) on 4 vCPUs (AMD EPYC).", "Together these used 4.6 vCPU-minutes."]}}